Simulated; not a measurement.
{"formula": "Sr2InNbO6", "space_group": "P2_1/c", "property": "point defect", "of": {"defect": "O vacancy", "site": ["O", "4e", 0.2579, 0.7257, 0.4623]}, "method": {"name": "r²SCAN supercell at one k-point, searched from several starting structures in PBEsol, corrected for its size, and set against HSE06's band edges", "program": "VASP 6.6.1, with our DFT code for the band edges and the permittivity, our DFT code for the search for higher spins, and pydefect 0.10.1 for the correction", "known_error": "Seven anion vacancies' levels were 0.6 eV from measured ones on average; formation energies were 0.5 eV off for Schottky and Frenkel pairs, nearly all in halides, and a like calculation of neutral oxygen vacancies was 0.8 eV off."}, "notes": ["The remaining notes are on the crystal's structure and ground state.", "In a wide-gap oxide of Ti, V, Nb, Ta, Mo or W, the gap in r²SCAN is typically 0 to 15% below the measured edge of absorption, by our tests."], "caution": "The crystal's structure or ground state is in some doubt; see the notes after the results.", "structure": {"cell": {"a": 5.734, "b": 5.769, "c": 9.947, "beta": 125.29}, "sites": [["Sr", "4e", 0.2435, 0.0303, 0.7496], ["In", "2a", 0, 0, 0], ["Nb", "2d", 0.5, 0, 0.5], ["O", "4e", 0.1909, 0.206, 0.4646], ["O", "4e", 0.2579, 0.7257, 0.4623], ["O", "4e", 0.33, 0.0162, 0.2605]], "relaxed_in": "r²SCAN", "starting_structure": "a measured one from the Crystallography Open Database"}, "values": {"host_band_gap_eV": 5.28, "stable_charges": [2, 1, 0, -1, -2], "transition_levels": [{"charges": "+2/+1", "above_valence_band_eV": 3.18, "below_conduction_band_eV": 2.1}, {"charges": "+1/0", "above_valence_band_eV": 3.19, "below_conduction_band_eV": 2.09}, {"charges": "0/-1", "above_valence_band_eV": 4.51, "below_conduction_band_eV": 0.77}, {"charges": "-1/-2", "above_valence_band_eV": 4.86, "below_conduction_band_eV": 0.42}], "formation_energy_with_fermi_level_at_valence_band_top_eV": {"+2": -4.56, "+1": -1.38, "0": 1.81, "-1": 6.31, "-2": 11.17}, "formation_energy_with_fermi_level_in_mid_gap_eV": 0.72, "growth_for_these_energies": {"favours_the_defect": "most", "chemical_potentials_from_elements_at_0_K_eV": {"O": -3.42}, "in_equilibrium_with": ["elemental In", "solid Sr₄Nb₂O₉ from the Materials Project"]}, "opposite_growth": {"chemical_potentials_from_elements_at_0_K_eV": {"O": -1.1}, "in_equilibrium_with": ["O₂ gas at 1000 K and 1 bar"], "adds_to_formation_energy_eV": 2.32}, "unpaired_electrons": {"+2": 0, "+1": 1, "0": 0, "-1": 1, "-2": 2}, "capture_of_a_carrier": {"charge_before": 1, "captures": "hole", "zero_phonon_line_eV": 3.18, "relaxation_energy_eV": 1.11, "mean_phonon_energy_meV": 51, "huang_rhys_factor": 21.6, "classical_barrier_to_nonradiative_capture_eV": 0.95, "emission_peak_if_radiative_eV": 2.06, "emission_width_at_300_K_eV": 0.65}}, "ground_state": {"method": "r²SCAN", "program": "our DFT code", "energy_above_hull_meV_per_atom": 0, "magnetic_order": "none"}, "notes_on_the_results": {"notes": ["Charges from +2 to −2 were calculated, in a supercell of 80 atoms whose images lie 11.5 Å apart. There, at one mean-value k-point, away from Γ, VASP relaxed 15 defect structures with PBEsol, and then, with r²SCAN, the best at each charge that the defect held. A relaxation stops, often at its first step in the second functional, once it is predicted to gain under 4 meV more in the first or 8 meV in the second, and that gain is counted. One that runs out of steps may have up to 50 meV left. The size correction (after Kumagai and Oba) uses a static permittivity of 23 to 26 by axis. Of three sites it is on the one that is lowest at a charge of +2, by 0.02 and 0.05 eV in PBEsol. Its other charges were started only there, and on another site its levels may differ.", "Aligned by the mean electrostatic potential, HSE06's valence-band top lies 0.75 eV below r²SCAN's, and its conduction-band bottom 0.35 eV above r²SCAN's, whose gap is 4.18 eV with the supercell's settings. Unless it is said below, a deep level stays put while those edges move, so its depth changes by that edge's shift.", "At a charge of +2, its nearest Nb (at first 1.99 Å away) moves about 0.2 Å outwards, and its nearest In (at first 2.16 Å away) moves about 0.15 Å outwards. At a charge of +1, with one unpaired electron, its nearest Nb (at first 1.99 Å away) moves about 0.15 Å outwards, and its nearest In (at first 2.16 Å away) moves about 0.1 Å inwards. At a charge of 0, its nearest Nb (at first 1.99 Å away) moves about 0.05 Å outwards, and its nearest In (at first 2.16 Å away) moves about 0.5 Å inwards. At a charge of −1, with one unpaired electron and 80% of the atoms' spin on one Nb, its nearest Nb (at first 1.99 Å away) moves about 0.1 Å inwards, and its nearest In (at first 2.16 Å away) moves about 0.55 Å inwards. At a charge of −2, with two unpaired electrons and 82% of the atoms' spin on one Nb, its nearest Nb (at first 1.99 Å away) moves about 0.25 Å inwards, and its nearest In (at first 2.16 Å away) moves about 0.7 Å inwards.", "Where a closed shell's last filled and first empty orbitals lay close in energy and were at least partly localised, our DFT code relaxed it in r²SCAN both without spin and as a triplet. For the charge of −2, where they lay 0.30 eV apart, the triplet was then relaxed in VASP too, and there it lies 0.38 eV lower than the closed shell, and so takes its place. No state with opposed spins and no net moment was sought.", "At a charge of +1 the defect can capture a hole from the valence-band top, which frees 3.18 eV. The atoms then move, by 3.2 amu^½ Å in mass-weighted distance, and give 1.11 eV to phonons, so the emission peaks at 2.06 eV. Of that relaxation, 0.33 eV is the correction for the cell's size, mostly for the ions' polarisation beyond it. The motion and its forces are only those within the cell. By the forces that set off that motion, the phonons' mean energy is 51 meV, and so the Huang–Rhys factor is 22. That makes the band 0.56 eV wide at half its height in the cold, and 0.65 eV at 300 K. The two states' parabolas cross 0.95 eV up, which is the classical barrier to capture without light. Any error in HSE06's gap passes into these energies. Stiff modes rule the phonons' mean energy, so the Huang–Rhys factor is a lower bound. The hole is taken from its band's edge, though by this method it first traps itself in this crystal, by 0.59 eV, which would lower the zero-phonon line by as much. In our tests in GaN, this method's emission peaks were 0.15 to 0.9 eV too low.", "O₂ is taken as no richer than at 1000 K and 1 bar, and all else is at 0 K. With the Fermi level less than 2.28 eV above the valence-band top its energy is below zero, so it would form until it had pushed the Fermi level back.", "By this method, the last electron at a charge of −2 is bound hardly more deeply, if at all, than one that traps itself in the perfect crystal, which gains 0.60 eV with its self-interaction avoided. So it may belong or pass to the host, and that charge may not be stable. The charge +1 is stable by only 0.01 eV, which is within this method's error, so it may not be stable at all. Each charge's spin was chosen at a k-point that splits degenerate levels, and in PBEsol unless another came close there or a triplet was run as above, so a higher one may be the true one. In such a compound of Nb, HSE06's gap may be too wide as well as too narrow, and the levels' depths err with it. The edges' error also passes into the formation energies of charged states, and of those with a shallow or localised carrier.", "The remaining notes are on the crystal's structure and ground state.", "Learned potentials relaxed some other structures of this formula and put them higher, and DFT didn't calculate them, so one may still be lower."]}, "run_times": {"this_property": ["Our DFT code, r²SCAN single point (20 atoms, 36 k-points): 15 s on 4 vCPUs (AMD EPYC).", "Our DFT code, HSE06 single point with band energies (20 atoms, 24 k-points, bands at 5 k-points): 77 s on 16 vCPUs (AMD EPYC).", "Our DFT code, r²SCAN single point with band energies (20 atoms, 64 k-points, bands at 4 k-points): 15 s on 4 vCPUs (AMD EPYC).", "Our DFT code, r²SCAN DFPT Γ-point phonons, permittivity and Born charges with their ground state (20 atoms, 36 k-points, further k-points of its own for the field's response): 1.8 min on 16 vCPUs (Intel Xeon).", "pydefect, finite-size charge corrections, 20 runs: 2 to 3 s each on 4 vCPUs (AMD EPYC), summing to 48 s.", "Our DFT code, r²SCAN relaxation of a supercell's atoms, to compare its spins, 2 runs (79 atoms, 1 k-point): 5.5 min (5 steps) and 13 min (spin-polarised, 6 steps) on 4 vCPUs (Intel Xeon).", "Its runs, timed or not, include those on the perfect crystal, and any on an element, but not those behind its hull of competing phases."]}}